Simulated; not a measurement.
{"material": "amorphous Ge₁₉As₁₀Te₇₁", "family": "selector and phase-change alloys", "design": {"base": "Te", "second": "As", "second_percent": 10, "third": "Ge", "third_percent": 19, "fourth": null, "fourth_percent": 0}, "nominal_atomic_percent": {"As": 10.0, "Ge": 19.0, "Te": 71.0}, "method": "One cell of this glass, which learned potentials quenched from the melt and DFT then relaxed. One cell's values scatter about the glass's. The melts were cooled under a load, which was chosen to bring six trial glasses near their measured densities. So fast a quench leaves more disorder than a real glass has, and the composition may really crystallise or unmix. VASP then calculated the cells in r²SCAN+rVV10 at one k-point, without spin. A cell counts as relaxed if no force is over 0.15 eV/Å. A learned potential proposes how the ions follow a strain or a field, and directions in which it slides are pinned. That can leave one cell's modulus a fifth too high. The moduli are Voigt's averages, an upper bound. Neighbours are counted within 0.4 Å of the sum of their covalent radii but not across four-membered rings, and their means are over the atoms. The mean bond length averages each kind of bond's median. The formation energy is from the elements' crystals and molecules, whose runs had their own cutoff and k-meshes, with no correction. The electrons' responses are plain r²SCAN's. The spectrum is of independent electrons on a finer mesh, with the empty bands raised by HSE06's shift. Tauc's line is fitted where α is 100,000 to 400,000 per cm. The index is at 1550 nm, from that spectrum alone. The index leaves out the defects' absorption, below the Tauc gap or under 0.25 eV in r²SCAN. A nearly gapless cell's index can be a fifth from the others'.", "check_against_measurements": {"summary": "Against measurements on chalcogenide films and glasses, this method's mean error, and its root-mean-square error in a change, were: density 3% low and 4% (32 cases, and 1 with no value); Young's modulus 14% low and 20% (32 cases); index 7% high and 11% (18 cases); dielectric constant κ 4% high and 24% (8 cases, and 2 with no value); Tauc gap 22% low and 29% (27 cases). Over amorphous materials of all sorts, they were 1% high and 2% for 50 bond lengths, and 1% high and 13% for 53 coordination numbers. Between like materials the Tauc gap did no better than predicting no change. There were too few cases to judge dielectric constant κ. No formation energy or thermal conductivity was compared.", "properties": {"density": {"bar": "met", "least_change_taken_as_resolved": "10%"}, "Young's modulus": {"bar": "missed, with an error in a change of 20%, against a bar of 13% and 44% for predicting no change", "least_change_taken_as_resolved": "22%"}, "refractive index": {"bar": "missed, with an error in a change of 11%, against a bar of 3.5% and 22% for predicting no change", "least_change_taken_as_resolved": "13%"}, "mean bond length": {"bar": "missed, with an error in a change of 2.7% among films, against a bar of 2% and 22% for predicting no change", "least_change_taken_as_resolved": "4%"}, "mean coordination number": {"bar": "missed, with an error in a change of 13% (15% among films), against a bar of 10% and 69% for predicting no change", "least_change_taken_as_resolved": "17%"}}, "failed": {"Tauc gap, between like materials": "an error in a change of 29%, against a bar of 9% and 24% for predicting no change"}}, "atoms_in_the_cell": {"As": 10, "Ge": 19, "Te": 71}, "density_g_per_cm3": 5.436, "youngs_modulus_gpa": 20.065, "mean_coordination": 2.54, "mean_bond_length_angstrom": 2.674, "formation_energy_ev_per_atom": 0.084, "bulk_modulus_gpa": 16.572, "shear_modulus_gpa": 7.728, "failures": [], "structure_from_the_learned_potential": {"cubic_cell_side_angstrom": 14.935, "positions_angstrom": {"As": [[14.626, 6.379, 1.613], [7.033, 7.602, 11.659], [6.913, 1.994, 12.861], [12.036, 12.588, 9.213], [10.735, 2.05, 2.286], [9.102, 5.311, 8.29], [6.798, 8.855, 0.044], [5.16, 8.231, 13.181], [9.799, 12.828, 10.337], [6.591, 3.631, 10.944]], "Ge": [[7.52, 10.006, 11.403], [7.095, 13.778, 4.835], [8.287, 1.986, 1.564], [2.01, 4.731, 5.348], [0.204, 6.218, 9.972], [9.402, 2.024, 5.393], [7.114, 0.425, 8.219], [0.836, 3.559, 9.176], [12.757, 5.654, 8.99], [5.497, 0.068, 1.302], [10.924, 9.716, 4.179], [2.622, 1.263, 6.475], [12.878, 13.538, 12.702], [6.556, 10.505, 7.671], [13.284, 10.25, 1.817], [8.833, 3.509, 9.957], [0.825, 11.031, 1.535], [4.477, 7.541, 6.49], [4.013, 14.611, 12.703]], "Te": [[2.094, 0.326, 11.063], [13.139, 3.269, 10.22], [11.782, 11.986, 3.12], [12.834, 8.595, 7.646], [10.501, 10.024, 6.793], [0.169, 12.715, 7.391], [4.531, 10.16, 6.039], [13.157, 8.374, 3.743], [11.65, 1.727, 6.942], [1.713, 11.143, 4.007], [9.924, 10.203, 10.457], [4.188, 14.098, 6.734], [1.349, 12.048, 11.602], [9.555, 1.084, 9.409], [2.534, 9.208, 0.697], [7.27, 2.615, 6.648], [6.136, 1.78, 3.149], [9.195, 8.328, 2.76], [6.775, 9.163, 3.965], [0.478, 14.341, 3.41], [13.575, 0.641, 14.128], [5.798, 6.275, 4.687], [7.849, 14.631, 0.286], [14.023, 5.176, 12.237], [11.659, 13.704, 6.821], [1.881, 7.179, 6.417], [7.743, 8.193, 7.784], [2.937, 6.205, 11.003], [10.329, 13.231, 12.887], [2.291, 8.367, 3.476], [7.24, 11.919, 2.834], [10.537, 6.751, 10.048], [13.477, 14.398, 10.365], [2.962, 5.029, 2.848], [4.382, 5.849, 13.933], [2.414, 8.971, 11.241], [6.438, 14.53, 11.686], [5.459, 7.023, 8.861], [3.405, 12.144, 13.474], [9.539, 1.795, 13.092], [9.521, 4.076, 3.854], [0.749, 4.013, 1.418], [2.692, 12.619, 8.547], [0.447, 1.172, 7.847], [12.194, 7.501, 13.286], [8.267, 12.268, 6.851], [8.653, 7.445, 13.728], [3.685, 3.571, 7.153], [8.072, 4.167, 0.04], [10.127, 4.367, 12.038], [5.683, 11.203, 10.026], [13.992, 11.202, 13.248], [11.927, 3.552, 0.431], [5.211, 1.974, 9.497], [14.594, 10.307, 6.114], [14.764, 8.832, 10.194], [14.837, 7.618, 14.129], [1.641, 13.496, 0.882], [4.555, 12.662, 2.039], [13.332, 2.293, 4.538], [3.8, 1.332, 14.708], [2.342, 1.404, 3.854], [11.793, 14.583, 1.05], [7.204, 11.153, 13.739], [11.307, 4.949, 6.847], [9.57, 14.68, 4.142], [11.597, 9.995, 14.699], [14.278, 4.733, 5.315], [12.092, 5.885, 1.945], [6.087, 5.614, 1.307], [2.088, 3.067, 11.573]]}}, "structure_relaxed_by_dft": {"cubic_cell_side_angstrom": 15.063, "positions_angstrom": {"As": [[14.811, 6.452, 1.677], [7.123, 7.738, 11.669], [7.013, 2.118, 13.262], [12.166, 12.826, 9.291], [10.87, 2.012, 2.24], [9.201, 5.473, 8.576], [6.692, 8.982, 14.96], [5.149, 8.423, 13.065], [9.889, 12.98, 10.406], [6.682, 3.6, 11.107]], "Ge": [[7.638, 10.147, 11.4], [7.05, 13.973, 4.876], [8.338, 2.076, 1.666], [2.038, 4.714, 5.379], [0.297, 6.206, 10.15], [9.459, 2.123, 5.418], [7.66, 0.444, 8.194], [0.65, 3.448, 9.192], [12.877, 5.73, 9.03], [5.365, 0.151, 1.296], [11.01, 9.697, 4.272], [2.626, 1.174, 6.533], [12.944, 13.75, 12.855], [6.667, 10.541, 7.644], [13.415, 10.307, 1.88], [8.992, 3.624, 10.246], [0.815, 11.066, 1.691], [4.605, 7.523, 6.514], [3.868, 14.748, 12.82]], "Te": [[2.4, 0.414, 10.773], [13.159, 3.287, 10.306], [11.955, 11.998, 3.282], [12.998, 8.866, 8.141], [10.665, 10.041, 6.891], [0.229, 12.748, 7.465], [4.554, 10.132, 6.15], [13.304, 8.443, 3.791], [11.711, 1.837, 7.047], [1.754, 11.04, 4.133], [10.074, 10.362, 10.481], [4.271, 14.195, 6.901], [1.183, 12.035, 11.677], [9.864, 1.249, 9.58], [2.521, 9.323, 0.72], [7.411, 2.763, 6.813], [6.132, 1.788, 3.18], [9.268, 8.372, 2.748], [6.802, 9.052, 3.848], [0.108, 14.787, 3.193], [13.461, 0.832, 14.258], [6.062, 6.36, 4.688], [7.688, 14.887, 0.141], [14.114, 5.15, 12.278], [11.762, 13.947, 6.927], [1.994, 7.174, 6.448], [7.959, 8.26, 7.788], [2.951, 5.886, 10.798], [10.378, 13.401, 12.938], [2.364, 8.344, 3.445], [7.116, 12.183, 2.832], [10.725, 6.846, 10.28], [13.566, 14.631, 10.514], [3.14, 5.028, 2.916], [4.314, 6.025, 13.845], [3.062, 8.612, 10.037], [6.439, 14.742, 11.995], [5.697, 6.949, 8.807], [3.385, 12.194, 13.308], [9.664, 1.904, 13.319], [9.466, 4.114, 3.79], [0.922, 4.116, 1.467], [2.725, 12.717, 8.693], [0.434, 1.03, 7.923], [12.237, 7.768, 13.551], [8.342, 12.281, 6.734], [8.58, 7.523, 13.839], [3.608, 3.534, 7.164], [7.979, 4.171, 0.028], [10.275, 4.54, 12.32], [5.805, 11.341, 9.971], [14.068, 11.37, 13.308], [12.106, 3.589, 0.524], [5.762, 1.543, 9.831], [14.743, 10.223, 6.402], [0.31, 8.807, 10.528], [14.893, 7.682, 14.274], [1.194, 13.551, 0.945], [4.508, 12.867, 2.054], [13.36, 2.387, 4.621], [3.699, 1.417, 14.79], [2.232, 1.395, 3.952], [11.893, 14.691, 1.127], [7.261, 11.267, 13.755], [11.248, 5.111, 6.941], [9.561, 14.883, 4.179], [11.592, 10.068, 15.04], [14.48, 4.65, 5.723], [12.331, 5.845, 2.201], [5.833, 5.741, 1.122], [1.807, 2.978, 11.718]]}}, "run_times": ["melt and quench on a learned NEP in LAMMPS, and an anneal on PET-MAD-S 1.6, 6 runs (100 atoms): 865 to 895 s each on 4 vCPUs (AMD EPYC).", "r²SCAN+rVV10 relaxation in VASP, 6 runs (100 atoms): 563 to 1,686 s each on 16 vCPUs (AMD EPYC, Intel Xeon).", "r²SCAN response to a field in VASP, 2 runs (100 atoms): 2,148 to 2,879 s each on 16 vCPUs (AMD EPYC, Intel Xeon).", "r²SCAN+rVV10 force constants in VASP, 2 runs (100 atoms): 689 to 979 s each on 16 vCPUs (AMD EPYC, Intel Xeon).", "r²SCAN+rVV10 elastic constants in VASP, 6 runs (100 atoms): 742 to 2,289 s each on 16 vCPUs (AMD EPYC, Intel Xeon).", "HSE06 levels in VASP, 4 runs (100 atoms): 165 to 339 s each on 16 vCPUs (AMD EPYC, Intel Xeon).", "r²SCAN optical spectrum in VASP, 4 runs (100 atoms): 483 to 895 s each on 16 vCPUs (AMD EPYC).", "r²SCAN response to a field in VASP, with no result, 2 runs: 88 to 146 s each on 16 vCPUs (AMD EPYC)."]}